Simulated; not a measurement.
{"formula": "C10H6O6", "space_group": "C2/c", "property": "electric field gradients and quadrupole couplings", "method": {"name": "r²SCAN+rVV10", "program": "dft", "known_error": "In our tests on 74 crystals, 83 quadrupole couplings of various elements lay typically 10% from the measured ones, and within 25% four times in five, though small ones can be far off."}, "notes": ["The gradients are for atoms at rest. Vzz is the tensor's principal value of largest size. A coupling is the size of eQVzz/h, for the isotope's tabulated quadrupole moment Q (Stone, IAEA, INDC(NDS)-0833, 2021). A site's number counts its element's sites in the structure's order.", "Our tests had no ²H. Where water or a CH₃, NH₃ or NH₄ group turns, a measured coupling is an average, and can be far smaller.", "The remaining notes are on the crystal's structure and ground state.", "In a crystal of molecules, the gap in r²SCAN+rVV10 was typically 35 to 45% narrower than by G₀W₀ in our tests."], "caution": "Some of these results are doubtful; see the notes after them.", "values": {"sites": {"C1": {"Vzz_1e21_V_per_m2": 2.8, "asymmetry": 0.87}, "C2": {"Vzz_1e21_V_per_m2": 3.48, "asymmetry": 0.77}, "C3": {"Vzz_1e21_V_per_m2": 1.01, "asymmetry": 0.58}, "C4": {"Vzz_1e21_V_per_m2": 2.13, "asymmetry": 0.6}, "C5": {"Vzz_1e21_V_per_m2": -3.64, "asymmetry": 0.8}, "H1": {"Vzz_1e21_V_per_m2": 2.32, "asymmetry": 0.18, "isotope": "2H", "quadrupole_coupling_size_MHz": 0.16, "highest_NQR_line_MHz": 0.127}, "H2": {"Vzz_1e21_V_per_m2": 2.85, "asymmetry": 0.05, "isotope": "2H", "quadrupole_coupling_size_MHz": 0.197, "highest_NQR_line_MHz": 0.15}, "H3": {"Vzz_1e21_V_per_m2": 2.96, "asymmetry": 0.1, "isotope": "2H", "quadrupole_coupling_size_MHz": 0.204, "highest_NQR_line_MHz": 0.158}, "O1": {"Vzz_1e21_V_per_m2": 12.7, "asymmetry": 0.22, "Vzz_axis": "at 46° to the line to its nearest atom, an H", "isotope": "17O", "quadrupole_coupling_size_MHz": 7.86, "highest_NQR_line_MHz": 2.34}, "O2": {"Vzz_1e21_V_per_m2": 13.6, "asymmetry": 0.05, "Vzz_axis": "at 34° to its shortest bond (to C)", "isotope": "17O", "quadrupole_coupling_size_MHz": 8.45, "highest_NQR_line_MHz": 2.53}, "O3": {"Vzz_1e21_V_per_m2": -13.1, "asymmetry": 0.43, "Vzz_axis": "at 87° to its shortest bond (to C)", "isotope": "17O", "quadrupole_coupling_size_MHz": 8.09, "highest_NQR_line_MHz": 2.35}}}, "structure": {"cell": {"a": 12.853, "b": 6.595, "c": 10.053, "beta": 96.89}, "sites": [["C", "8f", 0.0457, 0.0762, 0.2158], ["C", "8f", 0.0529, 0.2615, 0.5893], ["C", "8f", 0.0921, 0.066, 0.6411], ["C", "8f", 0.1861, 0.0237, 0.1064], ["C", "8f", 0.1899, 0.2129, 0.1588], ["H", "8f", 0.0643, 0.4394, 0.9392], ["H", "8f", 0.2417, 0.0471, 0.5488], ["H", "8f", 0.2439, 0.3374, 0.1578], ["O", "8f", 0.0428, 0.3095, 0.8898], ["O", "8f", 0.1048, 0.2479, 0.2248], ["O", "8f", 0.1074, 0.3693, 0.5246]], "relaxed_in": "r²SCAN+rVV10", "starting_structure": "a measured one from the Crystallography Open Database"}, "ground_state": {"method": "r²SCAN+rVV10", "program": "dft", "energy_above_hull_meV_per_atom": 250, "magnetic_order": "none"}, "notes_on_the_results": {"notes": ["By Löwdin's projections, O1's p orbital along the axis of Vzz holds 1.36 electrons, and the two across it 1.73 each on average; O2's p orbital along the axis of Vzz holds 1.27 electrons, and the two across it 1.66 each on average; O3's p orbital along the axis of Vzz holds 1.81 electrons, and the two across it 1.49 each on average. These counts move charge from anions to cations, so they compare only between sites with like neighbours, and to about 0.03 electron. In our tests such counts followed large changes of a gradient, but not always those of about 10%.", "Where the asymmetry is near 1, Vzz's sign and axis say little.", "The remaining notes are on the crystal's structure and ground state.", "Its volume ends 8% smaller than in the measured structure from which it began. The calculation leaves out thermal and zero-point expansion."]}, "run_times": {"this_property": ["r²SCAN+rVV10 single point with electric field gradients (44 atoms, 96 k-points): 18 s on 16 vCPUs (AMD EPYC).", "r²SCAN+rVV10 single point (44 atoms, 96 k-points): 23 s on 16 vCPUs (AMD EPYC).", "Together these used 11 vCPU-minutes."]}}